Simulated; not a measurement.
{"material": "Pd(111) on MgWO₄(−111) (wolframite structure)", "family": "metal films on oxides and halides", "design": {"metal": "Pd(111)", "substrate": "MgWO4(-111)"}, "interface": "Pd(111) on MgWO₄(−111) (wolframite structure)", "metal_structure": "fcc", "model": "A clean film on a clean face, at 0 K. It is strained to a common cell with at least six of its atoms to a layer, and never to a smaller one or a multiple of that, even where the two lattices match, so it usually meets the face at many different sites. The work of adhesion is the work to part them, or twice the metal's surface energy if that is less. The contact angle follows from it by the Young–Dupré equation.", "method": "r²SCAN+rVV10 with PAW at 450 eV, in the DFT code. The learned potential PET-MAD searched for the face's reconstruction and the film's placing, and DFT relaxed the lowest that it found, with the ceramic's lower half held and the film's outer layers rigid. There is no dipole correction. Each material's crystal and surface energy, and an insulator's band edges, were calculated once beforehand, and aren't among this design's timed runs.", "check_against_measurements": {"summary": "The work of adhesion was compared with published wetting, mostly read at second hand (Harding 1970, Ogino 1973, Li 1992, Gladkikh 2015, and others). Nearly all is of liquid drops, whose works were divided by 0.78, the median ratio of the liquids' measured tensions to the calculated surface energies. On 46 pairs, changes were 0.73 J/m² off, against 0.84 for predicting none, but changes of substrate alone were no better than predicting none, and Fe, Co and Ni on silica came out about 1 J/m² too low. So the least change is supported only for a change of metal. A single contact angle, fitted to all pairs, does better, at 0.60. Pairs that reacted in the laboratory were left out, though some are allowed here, such as Ti on MgO. The angle was not scored, and the height and the barrier are unchecked. Three pairs that were found later, on Y₂O₃ and BaTiO₃, were missed by 0.4 to 0.6 J/m², and leave those figures nearly as they are. Only 16 of the listed crystals were compared, so the rest are unchecked, as are films of Sb, Bi and compounds.", "properties": {"work of adhesion": {"bar": "missed, with an error in a change of 0.73 J/m² where at most 0.45 was allowed, and 73% of signs right where 80% were needed", "least_change_taken_as_resolved": "0.8 J/m²"}}, "failed": {"a work of adhesion's change between two substrates": "an error in a change of 0.68 J/m², against a bar of 0.45 and 0.60 for predicting no change"}}, "known_limit": "The work to part is the strained film's, while the metal's surface energy is the unstrained one. The contact angle, the cap on the work of adhesion and any interface energy therefore mix the two, and may be biased where the strain changes the film's area by over 5%, as it does in this cell. The size of that bias wasn't calculated.", "warnings": ["There is no Hubbard U, and no spin unless the metal is a magnet, so electrons that pass to the oxide's cations are poorly described."], "work_of_adhesion_J_per_m2": 0.97, "work_to_part_J_per_m2": 0.97, "work_to_part_before_sides_relax_J_per_m2": 1.33, "work_to_part_by_PET_MAD_J_per_m2": 0.57, "given_back_as_sides_relax_J_per_m2": {"film": 0.04, "ceramic": 0.32}, "contact_angle_degrees": 119, "metal_surface_energy_J_per_m2": 1.89, "ceramic_surface_energy_mean_of_both_faces_J_per_m2": 1.1, "first_layer_above_highest_ceramic_atom_angstrom": 1.82, "first_layer_to_nearest_ceramic_atom": {"Pd–O": {"least_angstrom": 2.06, "mean_angstrom": 2.58, "film_atoms": 19, "film_atoms_near_the_least": 9, "near_means_within_angstrom": 0.35}, "Pd–Mg": {"least_angstrom": 2.93, "mean_angstrom": 3.51, "film_atoms": 19, "film_atoms_near_the_least": 6, "near_means_within_angstrom": 0.35}, "Pd–W": {"least_angstrom": 2.61, "mean_angstrom": 3.51, "film_atoms": 19, "film_atoms_near_the_least": 3, "near_means_within_angstrom": 0.35}}, "in_the_top_angstrom_of_a_cell_of_the_bare_face": "5 O and 1 Mg", "area_angstrom2": 133.7, "film_principal_strains": [0.0512, 0.0207], "angle_as_laid_between_film_shortest_in_plane_bond_and_face_shortest_repeat_degrees": 21.2, "k_mesh": [4, 2, 1], "electron_barrier_with_HSE06_edges_eV": 1.4, "ceramic_HSE06_gap_on_its_mesh_eV": 4.88, "barrier_range_over_the_middle_atoms_eV": 0.89, "barrier_definition": "The bulk's HSE06 conduction edge, lined up on the electrostatic potential at the slab's middle atoms, less the slab's r²SCAN+rVV10 Fermi level. The range is the span of those atoms' line-ups. That span is between single sites of a thin, relaxed slab, and isn't the mean's error. In 173 test designs the innermost atoms alone moved the mean by at most about 0.25 eV.", "bulk_HSE06_and_r2SCAN_edges_seconds_on_16_CPUs": 31, "crystals": ["MgWO₄ is indexed in P2/c, with a = 4.668 Å, b = 5.663 Å, c = 4.911 Å, β = 90.5°, as DFT relaxed it. It started from the Crystallography Open Database's entry 9013903, which PET-MAD relaxed first."], "structure_relaxed_by_PET_MAD": {"cell_angstrom": [[-3.546, 6.604, 0.0], [-16.698, -6.604, 0.0], [0.0, 0.0, 27.517]], "elements": ["O", "O", "O", "O", "O", "O", "O", "O", "O", "Mg", "Mg", "Mg", "W", "W", "W", "O", "O", "O", "O", "O", "O", "W", "W", "W", "Mg", "Mg", "Mg", "O", "O", "O", "O", "O", "O", "O", "O", "O", "O", "O", "O", "O", "O", "O", "O", "O", "O", "Mg", "Mg", "Mg", "W", "W", "W", "O", "O", "O", "O", "O", "O", "W", "W", "W", "Mg", "Mg", "Mg", "O", "O", "O", "O", "O", "O", "O", "O", "O", "O", "O", "O", "O", "O", "O", "O", "O", "O", "Mg", "Mg", "Mg", "W", "W", "W", "O", "O", "O", "O", "O", "O", "W", "W", "W", "Mg", "Mg", "Mg", "O", "O", "O", "O", "O", "O", "O", "O", "O", "Pd", "Pd", "Pd", "Pd", "Pd", "Pd", "Pd", "Pd", "Pd", "Pd", "Pd", "Pd", "Pd", "Pd", "Pd", "Pd", "Pd", "Pd", "Pd", "Pd", "Pd", "Pd", "Pd", "Pd", "Pd", "Pd", "Pd", "Pd", "Pd", "Pd", "Pd", "Pd", "Pd", "Pd", "Pd", "Pd", "Pd", "Pd", "Pd", "Pd", "Pd", "Pd", "Pd", "Pd", "Pd", "Pd", "Pd", "Pd", "Pd", "Pd", "Pd", "Pd", "Pd", "Pd", "Pd", "Pd", "Pd", "Pd", "Pd", "Pd", "Pd", "Pd", "Pd", "Pd", "Pd", "Pd", "Pd", "Pd", "Pd", "Pd", "Pd", "Pd", "Pd", "Pd", "Pd", "Pd"], "positions_angstrom": [[-4.333, 5.964, 5.558], [-14.283, -0.64, 5.558], [-7.535, -0.64, 5.558], [-4.978, -0.761, 5.5], [-18.474, -0.761, 5.5], [-11.726, -0.761, 5.5], [-9.316, 1.388, 5.835], [-2.568, 1.388, 5.835], [-16.064, 1.388, 5.835], [-11.248, 1.281, 6.33], [-4.5, 1.281, 6.33], [-14.45, -5.323, 6.33], [-6.016, -1.809, 6.505], [-2.814, 4.795, 6.505], [-12.764, -1.809, 6.505], [-6.49, 1.796, 6.384], [-16.44, -4.808, 6.384], [-13.238, 1.796, 6.384], [-10.918, 3.505, 6.311], [-4.17, 3.505, 6.311], [-14.12, -3.099, 6.311], [-7.949, 0.702, 6.677], [-1.201, 0.702, 6.677], [-14.696, 0.702, 6.677], [-6.141, 3.83, 6.902], [-16.091, -2.774, 6.902], [-9.344, -2.774, 6.902], [-8.216, 3.82, 7.237], [-18.166, -2.784, 7.237], [-11.418, -2.784, 7.237], [-2.468, -0.82, 7.54], [-15.963, -0.82, 7.54], [-9.216, -0.82, 7.54], [-6.461, -0.695, 7.842], [-3.259, 5.909, 7.842], [-13.209, -0.695, 7.842], [-10.97, 1.098, 8.379], [-4.222, 1.098, 8.379], [-14.172, -5.506, 8.379], [-8.28, 1.204, 8.526], [-1.533, 1.204, 8.526], [-15.028, 1.204, 8.526], [-5.964, 3.157, 8.833], [-15.914, -3.447, 8.833], [-9.166, -3.447, 8.833], [-7.978, 3.1, 9.286], [-17.928, -3.504, 9.286], [-11.18, -3.504, 9.286], [-2.831, -0.259, 9.321], [-16.327, -0.259, 9.321], [-9.579, -0.259, 9.321], [-9.992, 3.527, 9.45], [-3.245, 3.527, 9.45], [-13.194, -3.077, 9.45], [-4.191, -1.393, 9.581], [-17.686, -1.393, 9.581], [-10.939, -1.393, 9.581], [-11.349, 2.381, 9.715], [-4.6, 2.379, 9.711], [-14.549, -4.222, 9.709], [-6.208, -0.984, 9.832], [-19.707, -0.977, 9.827], [-12.958, -0.975, 9.836], [-5.042, 5.571, 10.245], [-14.995, -1.024, 10.256], [-8.244, -1.028, 10.249], [-12.716, 0.934, 10.502], [-5.95, 0.916, 10.497], [-15.918, -5.672, 10.497], [-10.01, 1.03, 10.662], [-3.25, 1.032, 10.659], [-16.761, 1.033, 10.658], [-7.706, 2.877, 11.271], [-17.691, -3.701, 11.266], [-10.934, -3.719, 11.305], [-11.756, 2.948, 11.49], [-4.995, 2.925, 11.499], [-14.958, -3.649, 11.482], [-6.005, -1.693, 11.893], [-2.833, 4.913, 11.861], [-12.776, -1.651, 11.888], [-4.875, 4.856, 12.173], [-14.848, -1.725, 12.198], [-8.082, -1.737, 12.188], [-6.297, 1.415, 12.303], [-16.287, -5.13, 12.281], [-13.098, 1.463, 12.29], [-6.825, 5.223, 12.63], [-16.823, -1.326, 12.653], [-10.055, -1.351, 12.643], [-7.738, 0.334, 12.602], [-0.996, 0.353, 12.602], [-14.518, 0.361, 12.62], [-8.214, 3.963, 12.649], [-18.194, -2.599, 12.654], [-11.465, -2.598, 12.68], [-9.766, 0.763, 12.682], [-2.985, 0.774, 12.67], [-16.526, 0.811, 12.675], [-11.733, 0.74, 13.17], [-4.929, 0.691, 13.166], [-14.943, -5.853, 13.169], [-9.323, 2.665, 13.41], [-2.543, 2.681, 13.464], [-12.607, -3.891, 13.416], [-6.632, 2.751, 13.534], [-16.613, -3.757, 13.49], [-9.858, -3.802, 13.544], [-19.823, 3.68, 15.446], [-22.527, 4.727, 15.34], [-17.598, 5.416, 15.39], [-20.285, 6.422, 15.453], [-19.433, 0.827, 15.464], [-12.694, 6.146, 15.413], [-15.355, 7.156, 15.409], [-14.512, 1.573, 15.518], [-17.122, 2.663, 15.385], [-10.463, 7.903, 15.518], [-13.157, 8.958, 15.451], [-12.296, 3.405, 15.406], [-14.948, 4.439, 15.345], [-5.532, 8.548, 15.463], [-8.196, 9.688, 15.461], [-10.946, 10.736, 15.36], [-10.03, 5.127, 15.393], [-5.062, 5.791, 15.383], [-7.809, 6.862, 15.411], [-18.766, 2.419, 17.592], [-21.517, 3.488, 17.622], [-16.555, 4.179, 17.607], [-19.24, 5.176, 17.599], [-21.952, 6.23, 17.621], [-11.636, 4.859, 17.596], [-14.324, 5.922, 17.604], [-16.982, 6.951, 17.625], [-16.14, 1.368, 17.63], [-9.397, 6.628, 17.626], [-12.085, 7.662, 17.625], [-14.739, 8.709, 17.601], [-13.896, 3.155, 17.628], [-4.413, 7.34, 17.581], [-7.125, 8.372, 17.63], [-9.804, 9.452, 17.622], [-8.937, 3.866, 17.618], [-7.52, 11.171, 17.6], [-6.694, 5.61, 17.578], [-17.775, 1.191, 19.77], [-20.466, 2.234, 19.77], [-15.512, 2.929, 19.77], [-18.202, 3.972, 19.77], [-20.893, 5.015, 19.77], [-10.558, 3.624, 19.77], [-13.248, 4.667, 19.77], [-15.939, 5.71, 19.77], [-18.63, 6.753, 19.77], [-8.294, 5.362, 19.77], [-10.985, 6.405, 19.77], [-13.676, 7.448, 19.77], [-16.367, 8.491, 19.77], [-3.34, 6.058, 19.77], [-6.031, 7.1, 19.77], [-8.722, 8.143, 19.77], [-11.413, 9.186, 19.77], [-6.459, 9.881, 19.77], [-9.15, 10.924, 19.77], [-19.854, 3.74, 22.017], [-22.545, 4.783, 22.017], [-17.591, 5.478, 22.017], [-20.281, 6.521, 22.017], [-19.426, 0.96, 22.017], [-12.637, 6.173, 22.017], [-15.327, 7.216, 22.017], [-14.472, 1.655, 22.017], [-17.163, 2.698, 22.017], [-10.373, 7.911, 22.017], [-13.064, 8.954, 22.017], [-12.209, 3.393, 22.017], [-14.9, 4.436, 22.017], [-5.419, 8.606, 22.017], [-8.11, 9.649, 22.017], [-10.801, 10.692, 22.017], [-9.946, 5.131, 22.017], [-4.992, 5.826, 22.017], [-7.683, 6.868, 22.017]]}, "structure_relaxed_by_DFT": {"cell_angstrom": [[-3.546, 6.604, 0.0], [-16.698, -6.604, 0.0], [0.0, 0.0, 27.517]], "elements": ["O", "O", "O", "O", "O", "O", "O", "O", "O", "Mg", "Mg", "Mg", "W", "W", "W", "O", "O", "O", "O", "O", "O", "W", "W", "W", "Mg", "Mg", "Mg", "O", "O", "O", "O", "O", "O", "O", "O", "O", "O", "O", "O", "O", "O", "O", "O", "O", "O", "Mg", "Mg", "Mg", "W", "W", "W", "O", "O", "O", "O", "O", "O", "W", "W", "W", "Mg", "Mg", "Mg", "O", "O", "O", "O", "O", "O", "O", "O", "O", "O", "O", "O", "O", "O", "O", "O", "O", "O", "Mg", "Mg", "Mg", "W", "W", "W", "O", "O", "O", "O", "O", "O", "W", "W", "W", "Mg", "Mg", "Mg", "O", "O", "O", "O", "O", "O", "O", "O", "O", "Pd", "Pd", "Pd", "Pd", "Pd", "Pd", "Pd", "Pd", "Pd", "Pd", "Pd", "Pd", "Pd", "Pd", "Pd", "Pd", "Pd", "Pd", "Pd", "Pd", "Pd", "Pd", "Pd", "Pd", "Pd", "Pd", "Pd", "Pd", "Pd", "Pd", "Pd", "Pd", "Pd", "Pd", "Pd", "Pd", "Pd", "Pd", "Pd", "Pd", "Pd", "Pd", "Pd", "Pd", "Pd", "Pd", "Pd", "Pd", "Pd", "Pd", "Pd", "Pd", "Pd", "Pd", "Pd", "Pd", "Pd", "Pd", "Pd", "Pd", "Pd", "Pd", "Pd", "Pd", "Pd", "Pd", "Pd", "Pd", "Pd", "Pd", "Pd", "Pd", "Pd", "Pd", "Pd", "Pd"], "positions_angstrom": [[-4.333, 5.964, 5.558], [-14.283, -0.64, 5.558], [-7.535, -0.64, 5.558], [-4.978, -0.761, 5.5], [-18.474, -0.761, 5.5], [-11.726, -0.761, 5.5], [-9.316, 1.388, 5.835], [-2.568, 1.388, 5.835], [-16.064, 1.388, 5.835], [-11.248, 1.281, 6.33], [-4.5, 1.281, 6.33], [-14.45, -5.323, 6.33], [-6.016, -1.809, 6.505], [-2.814, 4.795, 6.505], [-12.764, -1.809, 6.505], [-6.49, 1.796, 6.384], [-16.44, -4.808, 6.384], [-13.238, 1.796, 6.384], [-10.918, 3.505, 6.311], [-4.17, 3.505, 6.311], [-14.12, -3.099, 6.311], [-7.949, 0.702, 6.677], [-1.201, 0.702, 6.677], [-14.696, 0.702, 6.677], [-6.141, 3.83, 6.902], [-16.091, -2.774, 6.902], [-9.344, -2.774, 6.902], [-8.216, 3.82, 7.237], [-18.166, -2.784, 7.237], [-11.418, -2.784, 7.237], [-2.468, -0.82, 7.54], [-15.963, -0.82, 7.54], [-9.216, -0.82, 7.54], [-6.461, -0.695, 7.842], [-3.259, 5.909, 7.842], [-13.209, -0.695, 7.842], [-10.97, 1.098, 8.379], [-4.222, 1.098, 8.379], [-14.172, -5.506, 8.379], [-8.28, 1.204, 8.526], [-1.533, 1.204, 8.526], [-15.028, 1.204, 8.526], [-5.964, 3.157, 8.833], [-15.914, -3.447, 8.833], [-9.166, -3.447, 8.833], [-7.978, 3.1, 9.286], [-17.928, -3.504, 9.286], [-11.18, -3.504, 9.286], [-2.831, -0.259, 9.321], [-16.327, -0.259, 9.321], [-9.579, -0.259, 9.321], [-9.992, 3.527, 9.45], [-3.245, 3.527, 9.45], [-13.194, -3.077, 9.45], [-4.191, -1.393, 9.581], [-17.686, -1.393, 9.581], [-10.939, -1.393, 9.581], [-11.351, 2.383, 9.717], [-4.603, 2.38, 9.712], [-14.553, -4.22, 9.714], [-6.206, -0.993, 9.845], [-19.704, -0.981, 9.839], [-12.958, -0.989, 9.849], [-5.04, 5.567, 10.229], [-14.994, -1.028, 10.241], [-8.241, -1.031, 10.234], [-12.714, 0.924, 10.477], [-5.938, 0.907, 10.476], [-15.919, -5.676, 10.475], [-10.004, 1.037, 10.647], [-3.242, 1.037, 10.642], [-16.758, 1.037, 10.646], [-7.687, 2.85, 11.26], [-17.688, -3.721, 11.286], [-10.919, -3.743, 11.296], [-11.758, 2.944, 11.481], [-4.992, 2.922, 11.489], [-14.966, -3.646, 11.473], [-6.012, -1.709, 11.873], [-2.845, 4.897, 11.842], [-12.786, -1.671, 11.869], [-4.883, 4.851, 12.171], [-14.85, -1.732, 12.201], [-8.079, -1.744, 12.19], [-6.323, 1.415, 12.27], [-16.336, -5.116, 12.245], [-13.13, 1.459, 12.251], [-6.831, 5.228, 12.585], [-16.835, -1.326, 12.619], [-10.056, -1.349, 12.592], [-7.751, 0.326, 12.569], [-1.011, 0.338, 12.57], [-14.533, 0.35, 12.583], [-8.214, 3.961, 12.643], [-18.223, -2.579, 12.694], [-11.463, -2.591, 12.683], [-9.785, 0.744, 12.654], [-3.01, 0.748, 12.639], [-16.556, 0.791, 12.657], [-11.752, 0.743, 13.126], [-4.952, 0.692, 13.135], [-14.976, -5.832, 13.128], [-9.333, 2.63, 13.346], [-2.58, 2.622, 13.409], [-12.624, -3.926, 13.369], [-6.64, 2.755, 13.508], [-16.64, -3.761, 13.495], [-9.883, -3.807, 13.524], [-19.795, 3.698, 15.389], [-22.475, 4.692, 15.213], [-17.617, 5.428, 15.352], [-20.288, 6.433, 15.423], [-19.427, 0.791, 15.347], [-12.719, 6.172, 15.379], [-15.386, 7.158, 15.331], [-14.541, 1.571, 15.441], [-17.125, 2.662, 15.283], [-10.497, 7.897, 15.435], [-13.215, 8.971, 15.359], [-12.314, 3.44, 15.334], [-14.967, 4.455, 15.258], [-5.538, 8.504, 15.364], [-8.185, 9.678, 15.385], [-10.999, 10.743, 15.261], [-10.067, 5.139, 15.339], [-5.062, 5.771, 15.341], [-7.836, 6.855, 15.342], [-18.756, 2.413, 17.497], [-21.506, 3.489, 17.53], [-16.555, 4.17, 17.527], [-19.236, 5.177, 17.54], [-21.965, 6.236, 17.541], [-11.632, 4.87, 17.528], [-14.341, 5.928, 17.529], [-16.978, 6.963, 17.55], [-16.145, 1.386, 17.555], [-9.392, 6.645, 17.556], [-12.087, 7.686, 17.549], [-14.741, 8.717, 17.516], [-13.894, 3.17, 17.542], [-4.39, 7.349, 17.486], [-7.11, 8.368, 17.542], [-9.801, 9.473, 17.522], [-8.937, 3.869, 17.537], [-7.49, 11.167, 17.512], [-6.69, 5.611, 17.498], [-17.761, 1.209, 19.674], [-20.452, 2.252, 19.674], [-15.498, 2.947, 19.674], [-18.188, 3.99, 19.674], [-20.879, 5.032, 19.674], [-10.544, 3.642, 19.674], [-13.234, 4.685, 19.674], [-15.925, 5.728, 19.674], [-18.616, 6.77, 19.674], [-8.28, 5.38, 19.674], [-10.971, 6.423, 19.674], [-13.662, 7.466, 19.674], [-16.352, 8.508, 19.674], [-3.326, 6.075, 19.674], [-6.017, 7.118, 19.674], [-8.708, 8.161, 19.674], [-11.399, 9.203, 19.674], [-6.445, 9.899, 19.674], [-9.135, 10.941, 19.674], [-19.84, 3.758, 21.921], [-22.53, 4.801, 21.921], [-17.576, 5.496, 21.921], [-20.267, 6.539, 21.921], [-19.412, 0.977, 21.921], [-12.622, 6.191, 21.921], [-15.313, 7.234, 21.921], [-14.458, 1.672, 21.921], [-17.149, 2.715, 21.921], [-10.359, 7.929, 21.921], [-13.05, 8.972, 21.921], [-12.195, 3.41, 21.921], [-14.886, 4.453, 21.921], [-5.405, 8.624, 21.921], [-8.096, 9.667, 21.921], [-10.787, 10.71, 21.921], [-9.932, 5.148, 21.921], [-4.978, 5.844, 21.921], [-7.668, 6.886, 21.921]]}, "run_times": ["search of a film's placings with PET-MAD (184 atoms): 208 s on 16 vCPUs (AMD EPYC).", "r²SCAN+rVV10 relaxation of a slab, 5 runs (76 to 184 atoms): 62 to 660 s each on 16 vCPUs (AMD EPYC, Intel Xeon).", "r²SCAN+rVV10 levels of a slab (184 atoms): 376 s on 16 vCPUs (Intel Xeon)."]}